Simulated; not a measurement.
{"formula": "Rb2CO3", "space_group": "P2_1/c", "property": "elastic stiffness", "method": {"name": "r²SCAN, from the stresses under strains of about 1% with the atoms relaxed, at 0 K", "program": "dft", "known_error": "In our tests of r²SCAN on semiconductors and insulators without moments, the bulk modulus was typically 6% from the measured one (167 crystals), and the shear modulus 4%, mostly too high (57)."}, "notes": ["The constants are the independent ones, in Voigt's notation, with x along a and y in the plane of a and b.", "The first three moduli are a polycrystal's, as Hill's means of Reuss's and Voigt's bounds, and they give the sound speeds and the Debye temperature. The hydrostatic bulk modulus is a single crystal's, in the limit of zero pressure. The minimum conductivity is Cahill's estimate of what vibrations alone would carry in the same solid fully disordered, at high temperature, and isn't the crystal's.", "An elastically stable crystal can still have unstable vibrations.", "The remaining notes are on the crystal's structure and ground state.", "The gap in r²SCAN is typically 20 to 30% too narrow, by our tests."], "caution": "Some of these results are doubtful; see the notes after them.", "structure": {"cell": {"a": 5.866, "b": 10.044, "c": 7.399, "beta": 98.32}, "sites": [["Rb", "4e", 0.2371, 0.2258, 0.474], ["Rb", "4e", 0.2596, 0.5824, 0.3102], ["C", "4e", 0.2521, 0.5823, 0.7401], ["O", "4e", 0.089, 0.6332, 0.8177], ["O", "4e", 0.2379, 0.0397, 0.1826], ["O", "4e", 0.4301, 0.6528, 0.7164]], "relaxed_in": "r²SCAN", "starting_structure": "a measured one from the Crystallography Open Database"}, "values": {"bulk_modulus_GPa": 23.1, "shear_modulus_GPa": 10.8, "young_modulus_GPa": 28.1, "poisson_ratio": 0.3, "elastically_stable": true, "elastic_constants_GPa": {"C11": 64.1, "C12": 19.5, "C13": 18.7, "C22": 46.0, "C23": 22.7, "C33": 20.6, "C44": 11.5, "C55": 13.0, "C66": 19.6, "C15": -12.6, "C25": -4.3, "C35": -4.7, "C46": -5.1}, "density_g_per_cm3": 3.56, "hydrostatic_bulk_modulus_GPa": 18.2, "bulk_modulus_bounds_GPa": [18.2, 28.1], "shear_modulus_bounds_GPa": [8.2, 13.5], "universal_anisotropy_index": 3.8, "bulk_over_shear_modulus": 2.13, "young_moduli_along_x_y_z_GPa": [41.3, 20.9, 7.9], "linear_compressibilities_along_x_y_z_per_TPa": [6.03, -5.53, 54.6], "longitudinal_sound_speed_km_per_s": 3.25, "transverse_sound_speed_km_per_s": 1.75, "mean_sound_speed_km_per_s": 1.95, "debye_temperature_K": 222, "minimum_lattice_thermal_conductivity_W_per_m_K": 0.55}, "measured": ["Measured: density 3.47 g/cm³."], "ground_state": {"method": "r²SCAN", "program": "dft", "energy_above_hull_meV_per_atom": 0, "magnetic_order": "none"}, "notes_on_the_results": {"notes": ["The crystal is so anisotropic that its polycrystal's moduli are only a rough guide."]}, "run_times": {"this_property": ["r²SCAN relaxation in a fixed cell for the elastic constants, 9 runs (24 atoms, 40 k-points): from 10 s (2 steps) to 29 s (5 steps) on 16 vCPUs (AMD EPYC), summing to 3.1 min."]}}